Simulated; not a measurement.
{"formula": "RbLuS2", "space_group": "R-3m", "property": "refractive index and optical absorption", "method": {"name": "r²SCAN+rVV10 by independent particles, moved to HSE06's gap, without excitons, local fields, phonons or spin–orbit coupling", "program": "dft", "known_error": "In our tests on 54 crystals with direct gaps over 1.2 eV, it missed the refractive index measured below the gap by 3% on average, while Abbe numbers were about a quarter too high, and absorption near the edge was often only half the measured."}, "notes": ["The onsets share the error of HSE06's gap. In our tests on 150 semiconductors to which it gave 1 to 4 eV, HSE06 missed the measured gap by 0.3 eV on average, and was up to about 1 eV too narrow in ionic ones.", "Coordinates of k are in the reciprocal axes of the conventional cell.", "The remaining notes are on the crystal's structure and ground state.", "The gap in r²SCAN+rVV10 is typically 20 to 30% too narrow, by our tests."], "caution": "Some of these results are doubtful; see the notes after them.", "structure": {"cell": {"a": 3.951, "c": 22.792}, "sites": [["Rb", "3a", 0, 0, 0], ["Lu", "3b", 0, 0, 0.5], ["S", "6c", 0, 0, 0.2302]], "relaxed_in": "r²SCAN+rVV10", "starting_structure": "a measured one from the Crystallography Open Database"}, "values": {"refractive_index_at_long_wavelengths": 2.17, "electronic_permittivity": 4.69, "refractive_index_at_589_nm": 2.26, "refractive_index_at_589_nm_by_polarisation": {"across c": 2.29, "along c": 2.19}, "birefringence_at_long_wavelengths": 0.076, "birefringence_at_589_nm": 0.095, "abbe_number": 18, "onset_of_direct_absorption_at_1_per_μm_eV": 4.12, "onset_above_band_gap_eV": 0.9, "onset_of_direct_absorption_at_10_per_μm_eV": 4.16, "direct_absorption_at_589_nm_per_μm": 0, "efficiency_of_an_ideal_solar_cell_0.5_μm_thick_by_direct_absorption_percent": 0.0}, "measured": ["The measured optical gap is 4 eV, at room temperature, from photoluminescence excitation spectra, on an Eu-doped single crystal, taken here to be of the form with space group R-3m (Jarý et al., Materials, 2015).", "A measured optical gap includes the effect of vibrations, which usually narrow it, by as much as 1 eV in the widest gaps. The exciton's binding lowers it too, and only some calculations include that. It can lie above a calculated one where the gap is indirect or forbidden, or where it is read from a Tauc plot, which depends on the kind of transition that is assumed."], "ground_state": {"method": "r²SCAN+rVV10", "program": "dft", "energy_above_hull_meV_per_atom": 0, "magnetic_order": "none"}, "notes_on_the_results": {"notes": ["Every transition is moved up by 0.70 eV, which makes the least direct gap 4.12 eV, as in HSE06. The band gap in HSE06 is 3.22 eV, and without phonons nothing is absorbed between the two.", "The transition across r²SCAN+rVV10's least direct gap, at a point near k = (0, 0.37, 1.46), is allowed: its Kane energy 2|p|²/m is 1.28 eV, as a mean over polarisations (0.73 across c and 2.4 along c). Another strong transition lies only 0.11 eV higher, and isn't counted.", "Up to 11 eV, the mean ε₂, smoothed, has peaks of 7.3 at 4.9 eV, 6.9 at 7.4 eV and 7.3 at 8.7 eV.", "Spin–orbit coupling, which is left out, narrows the band gap by 0.05 eV, and may move the onsets by as much."]}, "run_times": {"this_property": ["HSE06 single point with band energies (4 atoms, 100 k-points, bands at 2 k-points): 9 s on 16 vCPUs (AMD EPYC).", "r²SCAN+rVV10 single point with independent-particle optics, 2 runs (4 atoms, 196 k-points): 9 s (1 k-point for the optics, 14 empty bands) and 87 s (25 empty bands) on 4 vCPUs (AMD EPYC).", "Together these used 8.8 vCPU-minutes."]}}